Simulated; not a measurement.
{"title": "The residual resistivity of ZrSi2 (C49) with a long-range order of 0.49", "composition, at.%": {"Zr": 33.3, "Si": 66.7}, "the perfect crystal": "ZrSi2 (C49), Cmcm (63)", "series": ["The residual resistivity of ZrSi2 (C49) as it loses its order", "The residual resistivity of silicides with a long-range order of about 0.5"], "method": "The Kubo–Greenwood formula, summed by our own script on the levels and velocities of plane-wave PAW DFT in VASP 6.6.1, in r²SCAN, PBEsol and LDA, all on structures that PBEsol relaxed at 400 eV on 2×2×2 k-points. Each method has one self-consistent run on each cell, on 8 other inequivalent k-points, at 400 eV, with a Gaussian smearing of 0.1 eV and the PBE PAW datasets Si and Zr_sv. The runs have no spin, and no moments were tried. A periodic cell conducts perfectly by itself, so each one's conductivity, as a mean over directions, was summed with an added scattering rate η of 0.1 to 0.5 eV (a Lorentzian's half width), and fitted to 1/(ρ + aη) + cη. The result is the cells' mean ρ, and the extrapolation is our own. The atoms are at rest, so it leaves out phonons, as well as grain boundaries, surfaces, spin–orbit coupling and localisation beyond the cell.", "structures found by": "Three supercells of different shapes each had 68 Zr and 136 Si sites. In each, 23 random atoms of each element swapped places. The long-range order is 1 less the shares of each element's sites that hold the other, so that 0 is random. Each cell was shaken and relaxed on the learned potential PET-MAD, and PBEsol then relaxed its atoms and its cell. The disorder is frozen in, and wasn't annealed. We didn't calculate whether the crystal would hold so much, or would hold it in this form, so a real film may instead have other defects, clusters or a second phase.", "our tests": "We compared about 680 of our results with about 3 defects for each 100 sites, in PBEsol, with the dilute limit by another method and program, which they needn't match exactly. In hosts with ample carriers, about 530 defects with no spin gave a median of 0.99 times that limit, with four fifths between 0.78 and 1.22 times, and all between 0.3 and 2.5. Another 70 weak scatterers, whose limit is under 5 µΩ·cm, gave 0.8 to 2.3 times, and 34 that were run with spin 0.2 to 1.9. In semimetals and other hosts with few carriers, 46 gave 0.1 to 3.3 times. That leaves out the cases that we call unresolved and ten whose guests lay in another place, and no larger amount was compared. The functionals share these errors, so their spread is no bound on them.", "lab check": "This method narrowly passed its lab check on crystals. r²SCAN (or PBEsol, for three with moments) was off by a factor of 1.32 on average, where our limit for passing is 1.35, against the measured residual resistivities of 21 crystals with 2 to 26% of vacancies or solutes. It gave 0.6 to 1.3 times the measured value, but 3.5 times for one nitride whose perfect crystal is unstable. It put in the right order all ten pairs that differ only in amount, and whose measured values differ by over 20%. None had interstitials or exchanged atoms, and none was of NiAl, TiN, Ru, Mo, Rh or Ir.", "doubts": ["Some of these results are doubtful; see the notes after them."], "results": {"r²SCAN": {"the residual resistivity, in µΩ·cm": 177, "the same from each cell alone, µΩ·cm": [174, 182, 175], "the same from η of 0.2 to 0.6 eV, µΩ·cm": 176, "states at the Fermi level, per eV and atom": 0.39, "the perfect crystal's states there": 0.2, "energy over the perfect crystal, eV per atom": 0.358}, "PBEsol": {"the residual resistivity, in µΩ·cm": 170, "the same from each cell alone, µΩ·cm": [168, 175, 167], "the same from η of 0.2 to 0.6 eV, µΩ·cm": 169, "states at the Fermi level, per eV and atom": 0.43, "the perfect crystal's states there": 0.23, "energy over the perfect crystal, eV per atom": 0.346}, "LDA": {"the residual resistivity, in µΩ·cm": 170, "the same from each cell alone, µΩ·cm": [168, 175, 167], "the same from η of 0.2 to 0.6 eV, µΩ·cm": 169, "states at the Fermi level, per eV and atom": 0.44, "the perfect crystal's states there": 0.23, "energy over the perfect crystal, eV per atom": 0.354}}, "the methods' range, as % of their mean": 4, "each element's rough share of the states at the Fermi level within the atoms' spheres, in r²SCAN, %": {"Zr": 70, "Si": 30}, "the relaxed cells, in PBEsol": {"density, g/cm³": 4.79, "the perfect crystal's density, g/cm³": 5.0, "swelling over the perfect crystal with as many sites, % by volume (unsure by 0.5 points or more)": 4.5, "the largest principal strain of any cell against the perfect crystal, at equal volumes, % (unsure by up to 2 points)": 5.8, "rms move of the atoms from their sites, Å": 0.79, "shortest and typical distance from an atom of the first element to the nearest of the second, Å": {"Zr–Zr": [2.88, 3.15], "Zr–Si": [2.54, 2.67], "Si–Si": [2.28, 2.43]}}, "the first cell": {"vectors, Å": [[0.014, -14.678, -0.052], [3.667, -0.056, -15.24], [14.606, 0.0, 3.796]], "atoms, Å": [["Si", 5.64, -0.68, -13.82], ["Si", 5.65, -11.11, -14.3], ["Si", 4.08, -12.85, -7.57], ["Si", 3.13, -7.54, -4.95], ["Si", 3.93, -8.98, -6.71], ["Si", 3.7, -3.57, -6.6], ["Si", 4.52, -7.03, -1.19], ["Si", 3.52, -9.16, -3.19], ["Si", 4.09, -3.63, -2.75], ["Si", 3.74, -11.04, -1.05], ["Si", 6.26, -5.42, -13.02], ["Si", 6.94, -7.29, -14.34], ["Si", 7.48, -3.4, -13.91], ["Si", 7.75, -10.95, -12.76], ["Si", 5.63, -13.99, -9.15], ["Si", 5.17, -0.99, -10.76], ["Si", 5.27, -10.89, -10.36], ["Si", 5.57, -3.97, -8.33], ["Si", 5.19, -0.48, -6.83], ["Si", 5.54, -10.96, -6.74], ["Si", 5.68, -3.74, -5.16], ["Si", 5.11, -5.72, -3.41], ["Si", 6.21, -8.7, -2.03], ["Si", 5.76, -13.84, -0.83], ["Si", 5.91, -0.49, -2.88], ["Si", 5.35, -11.16, -3.02], ["Si", 5.9, -3.6, -0.41], ["Si", 8.67, -8.07, -12.57], ["Si", 5.75, -0.46, 1.42], ["Si", 9.29, -3.55, -12.06], ["Si", 7.39, -12.66, -9.85], ["Si", 7.43, -6.44, -8.6], ["Si", 7.44, -7.95, -10.57], ["Si", 7.21, -3.63, -10.47], ["Si", 7.36, -10.85, -8.41], ["Si", 7.27, -7.66, -6.62], ["Si", 7.56, -3.6, -6.79], ["Si", 7.47, -11.2, -4.96], ["Si", 7.79, -13.11, -1.77], ["Si", 8.14, -7.84, -3.09], ["Si", 7.13, -10.91, -1.17], ["Si", 6.25, -11.94, 1.08], ["Si", 11.03, -6.71, -12.05], ["Si", 7.3, -7.58, 0.96], ["Si", 7.49, -3.5, 1.43], ["Si", 10.92, -11.25, -12.08], ["Si", 8.11, -5.73, -11.41], ["Si", 9.33, -13.8, -8.96], ["Si", 9.38, -1.12, -10.03], ["Si", 8.81, -10.69, -10.64], ["Si", 9.11, -3.7, -8.78], ["Si", 7.82, -13.66, -4.13], ["Si", 9.28, -11.09, -6.83], ["Si", 9.15, -3.24, -4.87], ["Si", 9.45, -5.06, -2.92], ["Si", 9.96, -13.87, -1.37], ["Si", 8.98, -10.67, -2.93], ["Si", 8.88, -3.66, -0.64], ["Si", 7.84, -13.83, 1.91], ["Si", 9.78, -0.21, 1.02], ["Si", 12.91, -3.85, -12.06], ["Si", 11.63, -13.63, -10.72], ["Si", 11.51, -2.11, -8.99], ["Si", 10.9, -6.57, -8.91], ["Si", 10.54, -8.94, -11.12], ["Si", 11.07, -4.04, -10.36], ["Si", 10.4, -13.23, -6.96], ["Si", 11.9, -1.64, -5.42], ["Si", 10.51, -6.67, -4.67], ["Si", 11.02, -7.93, -6.88], ["Si", 11.16, -3.6, -6.73], ["Si", 10.91, -10.76, -4.69], ["Si", 10.18, -12.73, -3.64], ["Si", 10.21, -6.58, -1.17], ["Si", 11.01, -3.24, -3.12], ["Si", 11.14, -10.62, -0.86], ["Si", 14.17, -1.92, -11.4], ["Si", 14.16, -7.67, -12.33], ["Si", 10.43, -9.38, 1.39], ["Si", 10.89, -3.52, 1.1], ["Si", 11.37, -11.4, 2.35], ["Si", 11.96, -8.81, -9.13], ["Si", 12.78, -13.04, -7.72], ["Si", 13.13, -0.47, -9.6], ["Si", 13.47, -12.27, -10.01], ["Si", 13.09, -3.96, -8.47], ["Si", 12.57, -14.03, -4.3], ["Si", 13.51, -0.52, -6.85], ["Si", 12.73, -11.36, -5.93], ["Si", 12.89, -3.76, -4.7], ["Si", 13.21, -0.3, -0.45], ["Si", 12.8, -1.19, -2.68], ["Si", 12.15, -12.56, -2.33], ["Si", 12.69, -3.63, -1.1], ["Si", 12.07, -5.45, 0.28], ["Si", 12.98, -13.34, 2.82], ["Si", 13.43, -10.75, 0.83], ["Si", 13.3, -3.9, 2.27], ["Si", 15.42, -6.34, -8.82], ["Si", 14.81, -8.53, -10.16], ["Si", 14.85, -4.03, -10.27], ["Si", 14.49, -6.62, -4.35], ["Si", 13.94, -7.89, -7.6], ["Si", 14.7, -3.83, -6.42], ["Si", 14.59, -10.48, -4.59], ["Si", 14.35, -6.18, -0.8], ["Si", 13.74, -8.01, -2.44], ["Si", 14.66, -4.17, -2.54], ["Si", 14.37, -7.23, 1.97], ["Si", 0.88, -4.05, -2.55], ["Si", 14.75, -11.11, 2.98], ["Si", 16.47, -0.66, -10.76], ["Si", 16.63, -3.99, -8.06], ["Si", 15.45, -8.65, -5.83], ["Si", 2.13, -14.35, -8.17], ["Si", 16.18, -0.54, -6.53], ["Si", 16.26, -11.35, -7.44], ["Si", 16.59, -3.59, -4.78], ["Si", 2.07, -5.61, -7.25], ["Si", 16.12, -9.21, -2.76], ["Si", 2.38, -14.07, -4.82], ["Si", 2.06, -1.28, -6.4], ["Si", 16.05, -11.93, -3.48], ["Si", 2.06, -6.48, -2.41], ["Si", 1.98, -14.29, -0.82], ["Si", 2.12, -1.04, -2.69], ["Si", 1.87, -11.02, -2.63], ["Si", 2.7, -3.66, -0.82], ["Si", 3.31, -0.52, -12.28], ["Si", 3.73, -8.0, -14.45], ["Si", 17.32, -3.85, -10.5], ["Si", 3.81, -11.12, -12.52], ["Si", 4.23, -1.88, -8.6], ["Si", 3.57, -7.18, -8.44], ["Si", 3.91, -8.05, -10.57], ["Si", 3.76, -3.9, -10.22], ["Zr", 0.95, -5.44, -0.16], ["Zr", 5.67, -8.98, -12.47], ["Zr", 5.85, -13.05, -12.0], ["Zr", 4.68, -3.04, -12.63], ["Zr", 4.01, -1.66, -4.53], ["Zr", 2.92, -11.23, -5.21], ["Zr", 3.7, -13.31, -2.57], ["Zr", 4.19, -1.45, -0.84], ["Zr", 3.85, -13.15, 0.81], ["Zr", 7.57, -1.39, -12.08], ["Zr", 5.54, -5.87, -10.28], ["Zr", 5.75, -8.78, -8.64], ["Zr", 4.95, -6.16, -6.44], ["Zr", 5.76, -9.0, -4.73], ["Zr", 5.27, -13.18, -5.0], ["Zr", 5.5, -5.61, 1.38], ["Zr", 9.21, -13.29, -11.67], ["Zr", 5.26, -9.34, 0.43], ["Zr", 7.05, -1.66, -8.62], ["Zr", 7.38, -13.28, -7.12], ["Zr", 7.16, -1.31, -5.26], ["Zr", 7.55, -5.72, -4.67], ["Zr", 7.6, -1.19, -0.38], ["Zr", 7.3, -5.94, -1.32], ["Zr", 6.95, -3.14, -2.81], ["Zr", 11.29, -1.54, -11.87], ["Zr", 9.14, -8.83, -8.6], ["Zr", 9.38, -5.72, -6.96], ["Zr", 9.12, -8.92, -5.29], ["Zr", 9.74, -1.32, -7.12], ["Zr", 8.85, -8.9, -0.69], ["Zr", 10.0, -0.73, -3.77], ["Zr", 9.25, -5.74, 1.31], ["Zr", 13.11, -10.05, -11.44], ["Zr", 9.05, -11.78, 0.78], ["Zr", 10.99, -11.48, -9.18], ["Zr", 10.87, -1.67, -0.9], ["Zr", 10.97, -8.72, -2.77], ["Zr", 11.86, -12.99, 0.29], ["Zr", 13.03, -6.04, -10.34], ["Zr", 12.69, -5.77, -6.51], ["Zr", 12.76, -8.66, -5.08], ["Zr", 12.29, -5.74, -2.86], ["Zr", 12.33, -8.05, 0.02], ["Zr", 12.83, -9.19, 2.96], ["Zr", 12.29, -1.26, 1.86], ["Zr", 14.06, -13.84, -11.98], ["Zr", 15.02, -2.02, -8.5], ["Zr", 13.88, -10.47, -8.15], ["Zr", 14.78, -13.0, -5.68], ["Zr", 14.69, -1.71, -4.54], ["Zr", 14.62, -13.77, -2.42], ["Zr", 14.99, -2.13, -0.69], ["Zr", 13.81, -10.62, -1.83], ["Zr", 14.99, -13.37, 0.96], ["Zr", 0.46, -1.93, -0.63], ["Zr", 15.49, -8.63, -0.14], ["Zr", 16.19, -6.22, -11.41], ["Zr", 16.74, -8.82, -8.45], ["Zr", 15.45, -13.71, -8.78], ["Zr", 16.04, -11.37, -10.35], ["Zr", 16.36, -6.08, -6.22], ["Zr", 2.29, -4.99, -4.65], ["Zr", 2.05, -8.82, -0.87], ["Zr", 3.88, -13.32, -14.32], ["Zr", 3.56, -6.04, -12.58], ["Zr", 3.41, -13.15, -10.35], ["Zr", 2.87, -10.29, -8.85]]}, "notes_on_the_results": {"doubts": ["In the relaxation up to 55% of a cell's atoms on sites moved by over 0.6 Å, so the lattice has partly rebuilt itself, and the name says only how it began.", "A cell changed its shape by 6%, which a film's surroundings might not allow.", "A relaxation stopped early, with forces of up to 0.13 eV/Å and pressures of up to 0.2 GPa."]}, "run_times": ["relaxations with the learned potential PET-MAD, and not DFT, 4 runs (204 atoms): 17 to 240 s each on 4 vCPUs (AMD EPYC, Intel Xeon).", "PBEsol relaxation, in VASP, 10 runs (204 atoms): 2,003 to 8,866 s each on 32 vCPUs (AMD EPYC, Intel Xeon).", "r²SCAN single point with optical matrix elements, in VASP, 6 runs (204 atoms): 1,566 to 3,825 s each on 32 vCPUs (AMD EPYC).", "PBEsol single point with optical matrix elements, in VASP, 6 runs (204 atoms): 1,010 to 2,727 s each on 32 vCPUs (AMD EPYC).", "LDA single point with optical matrix elements, in VASP, 6 runs (204 atoms): 1,492 to 2,289 s each on 32 vCPUs (AMD EPYC, Intel Xeon)."]}